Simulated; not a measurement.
{"formula": "NaAg2GeF8", "space_group": "P2/m", "property": "orbital make-up of the electronic states", "method": {"name": "r²SCAN+rVV10, with Löwdin's projections of the states", "program": "our DFT code", "known_error": "In our tests on 61 crystals, our DFT code and VASP agreed within 0.05 eV on a centre and 1 point on a share nine times in ten, but another choice of orbitals often changes a share by 10 to 60% of itself, and typically moves a centre by 0.1 eV, or by 0.3 for an early metal's d and 0.7 for a metal's p."}, "notes": ["Our DFT code projects the states on free atoms' orbitals, made orthogonal by Löwdin's method, and our own script averages over energy, so counts and shares are approximate.", "A shell's centre is the mean energy of the middle 80% of its filled states, over all its element's atoms, and its marks are the means around their 10% and 90% points. Its count includes its share of the bonds, so a formally empty shell has one too.", "What a shell has below the lowest energy that is counted, as in the 2s bands of N, O and F, is left out, so its count can be short.", "Energies are from the valence-band top, and states are counted down to −12 eV, or −17 for Ge 4s. A shell may have gaps between its marks, so its centre is a mean and needn't be a level. Weight in a distant band can pull a mark far out, and the centre too.", "The shares of the highest filled and the lowest empty state are means over any states that are degenerate with them. Those within 0.3 eV can differ, since a flatter band nearby can outweigh that state.", "The rest of the states lies in shells that aren't named, such as most elements' outer s, or in no orbital, as between the atoms. Most metals' empty p shells aren't projected on, so their neighbours' counts and shares take in part of that weight.", "The remaining notes are on the crystal's structure and ground state.", "Without a U, the gap in r²SCAN+rVV10 of a compound with moments on an open d shell can be several times too narrow.", "r²SCAN+rVV10 can choose the wrong magnetic order, or give one to a crystal that really has none."], "caution": "The crystal's structure or ground state is in some doubt; see the notes after the results.", "structure": {"cell": {"a": 4.849, "b": 6.799, "c": 5.084, "beta": 95.42}, "sites": [["Na", "1a", 0, 0, 0], ["Ag", "2l", 0.5, 0.2546, 0.5], ["Ge", "1b", 0, 0.5, 0], ["F", "2m", 0.3741, 0, 0.2651], ["F", "2n", 0.3278, 0.5, 0.214], ["F", "4o", 0.1251, 0.3097, 0.7986]], "relaxed_in": "r²SCAN+rVV10", "starting_structure": "a calculated one from the Alexandria database"}, "values": {"filled_shells": {"Ag 4d": {"electrons_per_atom": 9.6, "centre_eV": -1.69, "lower_mark_eV": -4.2, "upper_mark_eV": -0.6}, "Ge 4s": {"electrons_per_atom": 0.5, "centre_eV": -9.16, "lower_mark_eV": -9.2, "upper_mark_eV": -8.5}, "Ge 4p": {"electrons_per_atom": 0.7, "centre_eV": -6.38, "lower_mark_eV": -6.9, "upper_mark_eV": -4.6}, "F 2p": {"electrons_per_atom": 5.6, "centre_eV": -4.09, "lower_mark_eV": -6.3, "upper_mark_eV": -2.2}}, "shares_within_0.3_eV_of_the_valence_band_top_percent": {"Ag 4d": 66, "F 2p": 32, "the rest": 2}, "shares_within_0.3_eV_of_the_conduction_band_bottom_percent": {"Ag 4d": 63, "F 2p": 35, "the rest": 1}, "shares_of_the_highest_filled_state_percent": {"Ag 4d": 69, "F 2p": 29, "the rest": 2}, "shares_of_the_lowest_empty_state_percent": {"Ag 4d": 63, "F 2p": 35, "the rest": 2}}, "ground_state": {"method": "r²SCAN+rVV10", "program": "our DFT code", "energy_above_hull_meV_per_atom": 57, "magnetic_order": "antiferromagnetic", "kind_of_order_is_decided_in_this_method": false}, "notes_on_the_results": {"notes": ["The remaining notes are on the crystal's structure and ground state.", "The crystal's relaxation moved far from the starting structure.", "The magnetic order is undecided, since the lowest states are too close to rank with confidence.", "The gap depends on the order: in r²SCAN+rVV10 and on the same k-points, another state, with a net moment of 1.0 μB per formula unit, has a gap that is 0.20 eV narrower."]}, "run_times": {"this_property": ["Our DFT code, r²SCAN+rVV10 single point with density of states (24 atoms, 5×5×5 k-mesh, 10×10×10 k-mesh for the density of states, spin-polarised): 2.1 min on 16 vCPUs (Intel Xeon)."]}}